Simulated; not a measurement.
{"material": "TaAl₃ on 3C-SiC(001)", "family": "contacts to silicon carbide", "design": {"semiconductor": "3C-SiC", "face": "(001)", "contact": "TaAl3"}, "name": "TaAl₃ on 3C-SiC(001)", "semiconductor": "3C-SiC", "semiconductor_face": "(001)", "contact": "TaAl3", "contact_structure": "relaxed from COD 4312726", "contact_space_group": "I4/mmm", "spin": "none, so any magnetic order is left out", "terminating_element": null, "segregated_element": null, "method": "Periodic cells of alternating semiconductor and contact, each with two interfaces and its own orientation of the contact, which takes the strain. The learned potential PET-MAD chose each cell's endings and arrangement. Our DFT code then relaxed all but the semiconductor's middle in r²SCAN (PAW, 480 eV). A barrier joins r²SCAN's Fermi level to the bulk's HSE06 band edges through the electrostatic potential in that middle, with spin–orbit coupling in the valence edge. It and the interface energy are means of the cell's two interfaces. The interface energy is against the bulk semiconductor and the strained contact, whose strain energy is the learned potential's, at the chemical potentials given, which are in the middle of any range that is left free, and against the pure element for any added atoms. That with no reservoir has each cell at the potentials that favour it least, of those that the two crystals allow. A relaxation has settled once its forces are under 0.12 eV/Å and the next step promises under 0.03 eV, or once they are under 0.35 eV/Å and two steps have gained under 0.03 eV.", "check_against_measurements": {"summary": "This method failed its comparison with measurements on such contacts. Against 8 published barriers of cleanly laid or reacted contacts on bare 6H-SiC, it was 0.39 eV off (root mean square), and 0.18 eV too high on average. Seven more, on oxygen-covered 3C-SiC, were 0.71 eV too low. Over all 15, the difference between two contacts was 0.51 eV off, which is worse than the 0.41 eV of predicting none, and had the right sign in only 12 of 23 pairs that differ by 0.2 eV or more. Most compounds, and interface energies, are unchecked. The calculated gaps are 0.11 to 0.14 eV under the measured ones in Hara's thesis (Kyoto University). So these values are this method's, and aren't known to be a real contact's.", "properties": {}}, "notes": ["with one cell, the barrier is that of the arrangement found, and another search could give a different one", "every interface is clean and at 0 K; the search lets the outer 3 to 4 Å of each crystal mix, which for a reactive metal can take up most or all of the contact, as that may be only 11 Å thick", "the search is short and can miss the lowest arrangement, and the barriers have no image lowering or band bending", "the k-mesh is shifted to leave out the zone's centre, so states at a band's very edge aren't sampled; a negative barrier means that the Fermi level lies in the band, and its size is rough", "VASP supplied the band edges' small steps from the k-mesh to the true extrema, and the spin–orbit shift"], "electron_barrier_eV": 0.39, "hole_barrier_eV": 1.84, "hse06_band_gap_eV": 2.22, "interface_energy_J_per_m2": 2.34, "interface_energy_with_no_reservoir_J_per_m2": 2.9, "values_are": "means over the cells", "cells_without_a_result": 0, "barrier_standard_error_eV": 0.27, "barrier_standard_error_is": "from the 0.27 eV by which such a contact's cells usually scatter", "chemical_potentials_against_the_elements_eV": {"Si": -0.36, "C": -0.36, "Ta": -0.74, "Al": -0.25}, "cells": [{"contact_face": "(001)", "contact_strains_percent": [1.5, 1.5], "area_angstrom2": 75.8, "formula": "C72Al55Si80Ta15", "electron_barrier_eV": 0.39, "hole_barrier_eV": 1.84, "interface_energy_J_per_m2": 2.34, "k_mesh": [4, 4, 1], "largest_force_eV_per_angstrom": 0.127, "relaxation_settled": true, "thickest_mixed_layer_angstrom": 0.0, "contact_atoms": 70, "contact_atoms_over_3.6_angstrom_from_the_semiconductors": 50, "structure_from_the_learned_potential": {"lattice_angstrom": [[6.157, 6.157, 0.0], [-6.157, 6.157, 0.0], [3.123, -0.039, 36.541]], "species": ["Al", "Al", "Al", "Ta", "Al", "Al", "Ta", "Ta", "Ta", "Ta", "Al", "Al", "Al", "Al", "Al", "Al", "Al", "Al", "Al", "Al", "Si", "Si", "Si", "Si", "Si", "Si", "Si", "Si", "C", "C", "C", "C", "C", "C", "C", "C", "Si", "Si", "Si", "Si", "Si", "Si", "Si", "Si", "C", "C", "C", "C", "C", "C", "C", "C", "Si", "Si", "Si", "Si", "Si", "Si", "Si", "Si", "C", "C", "C", "C", "C", "C", "C", "C", "Si", "Si", "Si", "Si", "Si", "Si", "Si", "Si", "C", "C", "C", "C", "C", "C", "C", "C", "Si", "Si", "Si", "Si", "Si", "Si", "Si", "Si", "C", "C", "C", "C", "C", "C", "C", "C", "Si", "Si", "Si", "Si", "Si", "Si", "Si", "Si", "C", "C", "C", "C", "C", "C", "C", "C", "Si", "Si", "Si", "Si", "Si", "Si", "Si", "Si", "C", "C", "C", "C", "C", "C", "C", "C", "Si", "Si", "Si", "Si", "Si", "Si", "Si", "Si", "C", "C", "C", "C", "C", "C", "C", "C", "Si", "Si", "Si", "Si", "Si", "Si", "Si", "Si", "C", "C", "C", "C", "C", "C", "C", "C", "Si", "Si", "Si", "Si", "Si", "Si", "Si", "Si", "Al", "Al", "Al", "Al", "Al", "Al", "Al", "Al", "Al", "Al", "Ta", "Ta", "Ta", "Al", "Al", "Ta", "Ta", "Al", "Al", "Al", "Al", "Al", "Al", "Al", "Al", "Al", "Al", "Al", "Al", "Al", "Ta", "Ta", "Ta", "Ta", "Ta", "Al", "Al", "Al", "Al", "Al", "Al", "Al", "Al", "Al", "Al", "Al", "Al", "Al", "Al", "Al"], "cartesian_positions_angstrom": [[-1.234, 7.109, -14.625], [1.196, 2.192, -14.622], [-0.018, 10.809, -14.614], [-0.019, 4.653, -14.611], [-2.475, 3.409, -14.59], [2.438, 5.893, -14.59], [1.197, 8.364, -14.604], [4.919, 7.095, -14.605], [-3.702, 5.904, -14.582], [-2.492, 9.553, -14.585], [1.813, 4.064, -12.623], [-1.844, 5.234, -12.616], [1.842, 10.221, -12.621], [4.283, 5.233, -12.613], [-3.097, 7.725, -12.583], [3.066, 7.73, -12.553], [-0.633, 8.908, -12.576], [-5.566, 6.552, -12.569], [0.623, 6.539, -12.544], [-0.661, 2.772, -12.55], [-4.447, 7.655, -10.377], [-1.707, 7.747, -10.382], [4.456, 7.776, -10.34], [1.705, 7.624, -10.338], [1.185, 10.745, -10.313], [1.203, 4.595, -10.306], [-1.212, 4.648, -10.31], [-1.192, 10.812, -10.315], [-1.502, 6.212, -9.279], [1.5, 3.033, -9.277], [1.506, 9.191, -9.268], [-4.586, 6.136, -9.268], [4.65, 6.209, -9.267], [-1.572, 9.264, -9.266], [-1.577, 3.121, -9.234], [1.576, 6.122, -9.236], [-3.053, 6.154, -8.189], [3.053, 3.089, -8.188], [3.052, 9.253, -8.173], [3.105, 6.147, -8.173], [-0.022, 9.212, -8.168], [0.022, 0.032, -8.167], [-0.021, 3.06, -8.162], [0.02, 6.184, -8.162], [-0.0, 10.779, -7.101], [-3.078, 7.699, -7.098], [0.0, 4.622, -7.094], [3.078, 7.7, -7.09], [3.081, 4.614, -7.083], [-3.081, 4.628, -7.083], [0.001, 1.543, -7.062], [-0.001, 7.701, -7.063], [-1.537, 10.772, -5.993], [-4.62, 4.626, -5.993], [-1.539, 4.618, -5.992], [1.54, 4.622, -5.991], [-1.545, 7.696, -5.987], [-4.611, 7.701, -5.987], [4.613, 7.696, -5.986], [1.543, 7.701, -5.985], [-1.54, 3.08, -4.902], [-1.542, 6.156, -4.902], [-4.618, 6.161, -4.901], [1.541, 3.083, -4.902], [1.539, 6.16, -4.901], [1.54, 9.243, -4.903], [-1.539, 9.235, -4.902], [4.616, 6.154, -4.903], [0.0, 0.0, -3.81], [0.0, 3.079, -3.81], [-3.079, 3.079, -3.81], [-3.079, 6.157, -3.81], [3.079, 3.079, -3.81], [3.079, 6.157, -3.81], [0.0, 6.157, -3.81], [0.0, 9.236, -3.81], [0.0, 1.539, -2.721], [0.0, 4.618, -2.721], [-3.079, 4.618, -2.721], [-3.079, 7.696, -2.721], [3.079, 4.618, -2.721], [3.079, 7.696, -2.721], [0.0, 7.696, -2.721], [0.0, 10.775, -2.721], [1.539, 10.775, -1.633], [1.539, 1.539, -1.633], [4.618, 7.696, -1.633], [-1.539, 4.618, -1.633], [-1.539, 7.696, -1.633], [4.618, 4.618, -1.633], [1.539, 4.618, -1.633], [1.539, 7.696, -1.633], [-4.618, 6.157, -0.544], [1.539, 3.079, -0.544], [-1.539, 3.079, -0.544], [-1.539, 6.157, -0.544], [-1.539, 9.236, -0.544], [4.618, 6.157, -0.544], [1.539, 6.157, -0.544], [1.539, 9.236, -0.544], [-3.079, 3.079, 0.544], [-3.079, 6.157, 0.544], [0.0, 0.0, 0.544], [0.0, 3.079, 0.544], [0.0, 6.157, 0.544], [0.0, 9.236, 0.544], [3.079, 3.079, 0.544], [3.079, 6.157, 0.544], [-3.079, 4.618, 1.633], [-3.079, 7.696, 1.633], [0.0, 1.539, 1.633], [0.0, 4.618, 1.633], [0.0, 7.696, 1.633], [0.0, 10.775, 1.633], [3.079, 4.618, 1.633], [3.079, 7.696, 1.633], [4.618, 7.696, 2.721], [-1.539, 4.618, 2.721], [-4.618, 4.618, 2.721], [1.539, 1.539, 2.721], [1.539, 4.618, 2.721], [1.539, 7.696, 2.721], [-1.539, 7.696, 2.721], [4.618, 4.618, 2.721], [-1.539, 3.079, 3.81], [-1.539, 6.157, 3.81], [-4.618, 6.157, 3.81], [1.539, 3.079, 3.81], [1.539, 6.157, 3.81], [1.539, 9.236, 3.81], [-1.539, 9.236, 3.81], [4.618, 6.157, 3.81], [-0.001, 0.003, 4.897], [0.001, 3.07, 4.897], [-3.076, 3.079, 4.901], [-3.081, 6.153, 4.902], [3.08, 3.077, 4.9], [3.078, 6.153, 4.901], [-0.0, 6.16, 4.896], [0.001, 9.228, 4.896], [-0.0, 4.615, 5.972], [0.001, 10.773, 5.972], [-3.085, 7.692, 5.99], [3.085, 7.696, 5.989], [0.0, 7.693, 6.0], [3.079, 4.614, 6.003], [-0.001, 1.536, 6.005], [-3.077, 4.616, 6.009], [1.517, 4.634, 7.072], [-1.515, 10.749, 7.072], [1.513, 10.792, 7.077], [-1.511, 4.592, 7.078], [1.554, 7.719, 7.08], [-1.553, 7.664, 7.08], [1.546, 1.561, 7.094], [4.61, 7.665, 7.096], [1.579, 6.191, 8.144], [-1.578, 9.191, 8.143], [-4.592, 6.186, 8.172], [-1.565, 3.04, 8.174], [1.49, 9.264, 8.175], [-1.491, 6.121, 8.178], [1.488, 3.112, 8.184], [4.669, 6.115, 8.186], [3.05, 3.403, 9.213], [-3.047, 5.8, 9.219], [-3.113, 3.423, 9.22], [3.106, 5.818, 9.214], [-0.076, 9.048, 9.244], [0.076, 6.328, 9.247], [-0.047, 2.893, 9.282], [0.049, 0.169, 9.284], [-1.166, 10.128, 11.448], [0.019, 7.687, 11.468], [1.215, 5.255, 11.454], [-1.153, 3.999, 11.475], [-4.949, 5.23, 11.474], [0.021, 1.533, 11.495], [-2.47, 6.472, 11.521], [2.518, 8.903, 11.522], [3.688, 6.435, 11.525], [2.515, 2.783, 11.526], [-1.8, 2.138, 13.488], [-4.309, 7.086, 13.493], [0.658, 9.552, 13.506], [-1.813, 8.311, 13.496], [1.86, 7.067, 13.496], [-0.611, 5.827, 13.512], [3.103, 4.612, 13.518], [-3.054, 4.611, 13.517], [0.646, 3.395, 13.535], [5.561, 5.828, 13.533], [-2.436, 6.462, 15.626], [2.49, 8.918, 15.626], [1.256, 5.228, 15.63], [0.027, 1.533, 15.631], [-1.2, 10.152, 15.63], [-4.896, 5.228, 15.632], [0.026, 7.689, 15.624], [-1.208, 3.994, 15.633], [3.716, 6.456, 15.629], [2.494, 2.766, 15.63], [0.64, 3.38, 17.728], [5.567, 5.846, 17.728], [-1.821, 8.306, 17.72], [-3.054, 4.613, 17.724], [1.871, 7.077, 17.72], [-4.284, 7.075, 17.727], [0.64, 9.538, 17.725], [-0.59, 5.843, 17.725], [-1.823, 2.148, 17.726], [3.104, 4.612, 17.726], [2.492, 2.761, 19.815], [-4.901, 5.226, 19.818], [0.028, 7.69, 19.815], [-1.2, 3.996, 19.818], [3.723, 6.463, 19.814], [0.027, 1.533, 19.822], [-1.207, 10.157, 19.817], [-2.435, 6.455, 19.815], [2.489, 8.925, 19.814], [1.26, 5.223, 19.818]]}, "structure_relaxed_in_r2scan": {"lattice_angstrom": [[6.157, 6.157, 0.0], [-6.157, 6.157, 0.0], [3.088, -0.007, 36.621]], "species": ["Al", "Al", "Al", "Ta", "Al", "Al", "Ta", "Ta", "Ta", "Ta", "Al", "Al", "Al", "Al", "Al", "Al", "Al", "Al", "Al", "Al", "Si", "Si", "Si", "Si", "Si", "Si", "Si", "Si", "C", "C", "C", "C", "C", "C", "C", "C", "Si", "Si", "Si", "Si", "Si", "Si", "Si", "Si", "C", "C", "C", "C", "C", "C", "C", "C", "Si", "Si", "Si", "Si", "Si", "Si", "Si", "Si", "C", "C", "C", "C", "C", "C", "C", "C", "Si", "Si", "Si", "Si", "Si", "Si", "Si", "Si", "C", "C", "C", "C", "C", "C", "C", "C", "Si", "Si", "Si", "Si", "Si", "Si", "Si", "Si", "C", "C", "C", "C", "C", "C", "C", "C", "Si", "Si", "Si", "Si", "Si", "Si", "Si", "Si", "C", "C", "C", "C", "C", "C", "C", "C", "Si", "Si", "Si", "Si", "Si", "Si", "Si", "Si", "C", "C", "C", "C", "C", "C", "C", "C", "Si", "Si", "Si", "Si", "Si", "Si", "Si", "Si", "C", "C", "C", "C", "C", "C", "C", "C", "Si", "Si", "Si", "Si", "Si", "Si", "Si", "Si", "C", "C", "C", "C", "C", "C", "C", "C", "Si", "Si", "Si", "Si", "Si", "Si", "Si", "Si", "Al", "Al", "Al", "Al", "Al", "Al", "Al", "Al", "Al", "Al", "Ta", "Ta", "Ta", "Al", "Al", "Ta", "Ta", "Al", "Al", "Al", "Al", "Al", "Al", "Al", "Al", "Al", "Al", "Al", "Al", "Al", "Ta", "Ta", "Ta", "Ta", "Ta", "Al", "Al", "Al", "Al", "Al", "Al", "Al", "Al", "Al", "Al", "Al", "Al", "Al", "Al", "Al"], "cartesian_positions_angstrom": [[-1.208, 7.097, -14.606], [1.204, 2.152, -14.602], [-0.002, 10.782, -14.614], [-0.001, 4.625, -14.692], [-2.44, 3.382, -14.568], [2.437, 5.868, -14.567], [1.229, 8.344, -14.6], [4.924, 7.064, -14.603], [-3.67, 5.872, -14.607], [-2.49, 9.533, -14.607], [1.781, 4.031, -12.623], [-1.783, 5.218, -12.622], [1.908, 10.227, -12.598], [4.246, 5.18, -12.598], [-3.082, 7.701, -12.503], [3.079, 7.702, -12.47], [-0.618, 8.896, -12.57], [-5.547, 6.512, -12.568], [0.619, 6.504, -12.554], [-0.622, 2.749, -12.557], [-4.598, 7.626, -10.395], [-1.56, 7.767, -10.397], [4.581, 7.793, -10.346], [1.578, 7.602, -10.344], [1.195, 10.732, -10.294], [1.205, 4.579, -10.295], [-1.203, 4.658, -10.296], [-1.196, 10.819, -10.294], [-1.499, 6.229, -9.276], [1.5, 3.007, -9.276], [1.507, 9.165, -9.258], [-4.582, 6.132, -9.253], [4.649, 6.231, -9.258], [-1.574, 9.26, -9.254], [-1.579, 3.124, -9.225], [1.58, 6.114, -9.226], [-3.051, 6.16, -8.187], [3.052, 3.079, -8.188], [3.048, 9.246, -8.167], [3.109, 6.146, -8.168], [-0.024, 9.211, -8.157], [0.023, 0.028, -8.157], [-0.022, 3.055, -8.154], [0.023, 6.182, -8.154], [0.003, 10.777, -7.091], [-3.078, 7.698, -7.091], [-0.003, 4.618, -7.089], [3.079, 7.696, -7.085], [3.076, 4.608, -7.079], [-3.075, 4.628, -7.082], [0.0, 1.54, -7.049], [0.001, 7.698, -7.051], [-1.538, 10.766, -5.994], [-4.615, 4.626, -5.992], [-1.539, 4.613, -5.987], [1.536, 4.624, -5.99], [-1.547, 7.693, -5.986], [-4.609, 7.702, -5.986], [4.61, 7.69, -5.982], [1.548, 7.702, -5.984], [-1.54, 3.074, -4.898], [-1.542, 6.155, -4.899], [-4.618, 6.162, -4.898], [1.542, 3.084, -4.899], [1.54, 6.162, -4.898], [1.542, 9.242, -4.9], [-1.54, 9.231, -4.898], [4.615, 6.149, -4.9], [0.0, 0.0, -3.81], [0.0, 3.079, -3.81], [-3.079, 3.079, -3.81], [-3.079, 6.157, -3.81], [3.079, 3.079, -3.81], [3.079, 6.157, -3.81], [0.0, 6.157, -3.81], [0.0, 9.236, -3.81], [0.0, 1.539, -2.721], [0.0, 4.618, -2.721], [-3.079, 4.618, -2.721], [-3.079, 7.696, -2.721], [3.079, 4.618, -2.721], [3.079, 7.696, -2.721], [0.0, 7.696, -2.721], [0.0, 10.775, -2.721], [1.539, 10.775, -1.633], [1.539, 1.539, -1.633], [4.618, 7.696, -1.633], [-1.539, 4.618, -1.633], [-1.539, 7.696, -1.633], [4.618, 4.618, -1.633], [1.539, 4.618, -1.633], [1.539, 7.696, -1.633], [-4.618, 6.157, -0.544], [1.539, 3.079, -0.544], [-1.539, 3.079, -0.544], [-1.539, 6.157, -0.544], [-1.539, 9.236, -0.544], [4.618, 6.157, -0.544], [1.539, 6.157, -0.544], [1.539, 9.236, -0.544], [-3.079, 3.079, 0.544], [-3.079, 6.157, 0.544], [0.0, 0.0, 0.544], [0.0, 3.079, 0.544], [0.0, 6.157, 0.544], [0.0, 9.236, 0.544], [3.079, 3.079, 0.544], [3.079, 6.157, 0.544], [-3.079, 4.618, 1.633], [-3.079, 7.696, 1.633], [0.0, 1.539, 1.633], [0.0, 4.618, 1.633], [0.0, 7.696, 1.633], [0.0, 10.775, 1.633], [3.079, 4.618, 1.633], [3.079, 7.696, 1.633], [4.618, 7.696, 2.721], [-1.539, 4.618, 2.721], [-4.618, 4.618, 2.721], [1.539, 1.539, 2.721], [1.539, 4.618, 2.721], [1.539, 7.696, 2.721], [-1.539, 7.696, 2.721], [4.618, 4.618, 2.721], [-1.539, 3.079, 3.81], [-1.539, 6.157, 3.81], [-4.618, 6.157, 3.81], [1.539, 3.079, 3.81], [1.539, 6.157, 3.81], [1.539, 9.236, 3.81], [-1.539, 9.236, 3.81], [4.618, 6.157, 3.81], [-0.001, 0.009, 4.895], [0.001, 3.068, 4.895], [-3.074, 3.079, 4.903], [-3.083, 6.153, 4.903], [3.08, 3.081, 4.902], [3.077, 6.156, 4.902], [-0.001, 6.16, 4.893], [0.001, 9.232, 4.893], [0.001, 4.613, 5.962], [-0.0, 10.778, 5.962], [-3.082, 7.696, 5.99], [3.083, 7.696, 5.993], [-0.002, 7.696, 5.987], [3.078, 4.619, 6.001], [0.002, 1.539, 6.003], [-3.078, 4.616, 6.006], [1.516, 4.64, 7.066], [-1.515, 10.751, 7.066], [1.512, 10.798, 7.07], [-1.511, 4.593, 7.069], [1.544, 7.725, 7.077], [-1.546, 7.665, 7.078], [1.543, 1.567, 7.096], [4.618, 7.666, 7.095], [1.584, 6.197, 8.137], [-1.582, 9.194, 8.137], [-4.593, 6.194, 8.163], [-1.565, 3.04, 8.161], [1.471, 9.266, 8.169], [-1.47, 6.125, 8.17], [1.467, 3.117, 8.187], [4.69, 6.117, 8.186], [3.04, 3.413, 9.205], [-3.037, 5.813, 9.206], [-3.12, 3.423, 9.206], [3.118, 5.821, 9.207], [-0.093, 9.195, 9.254], [0.095, 6.196, 9.256], [-0.071, 3.057, 9.305], [0.071, 0.023, 9.307], [-1.192, 10.155, 11.464], [0.005, 7.695, 11.381], [1.209, 5.239, 11.466], [-1.184, 4.006, 11.479], [-4.957, 5.235, 11.479], [0.005, 1.541, 11.415], [-2.516, 6.528, 11.508], [2.531, 8.865, 11.509], [3.68, 6.399, 11.533], [2.492, 2.836, 11.533], [-1.823, 2.129, 13.517], [-4.32, 7.107, 13.518], [0.648, 9.545, 13.51], [-1.828, 8.337, 13.477], [1.843, 7.056, 13.478], [-0.632, 5.849, 13.513], [3.086, 4.618, 13.602], [-3.071, 4.618, 13.524], [0.614, 3.412, 13.513], [5.558, 5.824, 13.516], [-2.457, 6.467, 15.646], [2.472, 8.927, 15.645], [1.239, 5.233, 15.658], [0.008, 1.54, 15.655], [-1.224, 10.159, 15.658], [-4.917, 5.234, 15.65], [0.008, 7.696, 15.649], [-1.224, 4.002, 15.65], [3.704, 6.461, 15.66], [2.469, 2.775, 15.66], [0.617, 3.382, 17.772], [5.556, 5.854, 17.772], [-1.834, 8.306, 17.758], [-3.071, 4.618, 17.765], [1.85, 7.087, 17.758], [-4.298, 7.082, 17.766], [0.622, 9.547, 17.765], [-0.607, 5.846, 17.765], [-1.843, 2.154, 17.766], [3.086, 4.618, 17.765], [2.471, 2.771, 19.873], [-4.919, 5.232, 19.885], [0.008, 7.696, 19.876], [-1.222, 4.004, 19.886], [3.702, 6.465, 19.873], [0.008, 1.539, 19.882], [-1.228, 10.157, 19.871], [-2.454, 6.464, 19.881], [2.47, 8.929, 19.881], [1.244, 5.235, 19.871]]}}], "notes_on_the_results": {"notes": ["the search could add or remove atoms at the chemical potentials given, as if from a reservoir, and the interface energy includes what that gained; had the two crystals been their only source, with pure elements left over, the same cells would give 2.90 J/m², or less if those elements reacted in turn"]}, "run_times": ["structure search with the learned potential PET-MAD (222 atoms): 1,217 s on 16 vCPUs (AMD EPYC).", "r²SCAN relaxation in our DFT code (222 atoms): 459 s on 16 vCPUs (AMD EPYC).", "r²SCAN single point in our DFT code (222 atoms): 978 s on 16 vCPUs (AMD EPYC)."]}